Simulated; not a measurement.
{"formula": "Ra2YOsO6", "space_group": "Fm-3m", "property": "refractive index and optical absorption", "method": {"name": "r²SCAN by independent particles, moved to HSE06's gap, without excitons, local fields, phonons or spin–orbit coupling", "program": "dft", "known_error": "We have no test on magnets, and in our tests on 54 other crystals with direct gaps over 1.2 eV, it missed the refractive index measured below the gap by 3% on average."}, "notes": ["Spin–orbit coupling, which is left out, may change the gap and this spectrum.", "The onsets share the error of HSE06's gap. In our one test on a magnet of a 4d or 5d metal HSE06's gap was about 2 eV wider than the measured one, and in 44 magnetic insulators of 3d metals it missed by 0.7 eV on average.", "The remaining notes are on the crystal's structure and ground state.", "Nearly all the compounds of Ra from which the hull is built are copies of like elements' compounds, so a missing competing phase is likelier than usual.", "The magnetic orders were compared without spin–orbit coupling, which is strong on Os, and can change which is lowest.", "r²SCAN can choose the wrong magnetic order, or give one to a crystal that really has none."], "caution": "Some of these results are doubtful; see the notes after them.", "values": {"refractive_index_at_long_wavelengths": 2.22, "electronic_permittivity": 4.94, "refractive_index_at_589_nm": 2.38, "abbe_number": null, "onset_of_direct_absorption_at_1_per_μm_eV": 2.73, "onset_above_band_gap_eV": 0.77, "onset_of_direct_absorption_at_10_per_μm_eV": 2.83, "direct_absorption_at_589_nm_per_μm": 0, "efficiency_of_an_ideal_solar_cell_0.5_μm_thick_by_direct_absorption_percent": 7.6}, "structure": {"cell": {"a": 8.456}, "sites": [["Ra", "8c", 0.25, 0.25, 0.25], ["Y", "4a", 0, 0, 0], ["Os", "4b", 0.5, 0.5, 0.5], ["O", "24e", 0.266, 0, 0]], "relaxed_in": "r²SCAN", "starting_structure": "a guess, made by putting other elements into another crystal's structure, with its cell estimated from like compounds, by learned potentials and a fit to DFT's volumes"}, "ground_state": {"method": "r²SCAN", "program": "dft", "energy_above_hull_meV_per_atom": 0, "magnetic_order": "antiferromagnetic"}, "notes_on_the_results": {"notes": ["Every transition is moved up by 1.16 eV, which makes the least direct gap 2.14 eV, as in HSE06. The band gap in HSE06 is 1.96 eV, and without phonons nothing is absorbed between the two.", "The transition across r²SCAN's least direct gap is weak: its Kane energy 2|p|²/m is 0.04 eV, as a mean over polarisations. That is summed over the 2 transitions within about 0.03 eV of the lowest. The first transition at that point whose mean Kane energy is 1 eV or more lies 2.58 eV higher.", "Direct absorption that is under 1 per μm, but can still matter in a thick piece, begins at the least direct gap of 2.14 eV.", "The polarisations' onsets lie close together: their spread, from where one reaches 1 per μm to where all do, is 0.05 eV.", "Up to 9 eV, the mean ε₂, smoothed by 0.1 eV, has peaks of 5.8 at 3.0 eV, 5.7 at 5.1 eV, 2.1 at 6.5 eV and 6.4 at 8.5 eV.", "The mean index rises by 0.2358 from 656 to 486 nm, for an Abbe number of 5.9, which doesn't count, since the crystal absorbs at or near those wavelengths.", "Sunlight (AM1.5G) offers 15.5 mA/cm² above the band gap of 1.96 eV, of which a film 500 nm thick on a mirror, with no reflection at its front, absorbs 5.1 by direct transitions. With only the radiative loss of a perfect absorber with that gap, a film's efficiency would be 7.6%. That is as uncertain as the absorption near the edge.", "The shift exceeds the gap that it corrects, so the strength of the absorption near the edge is uncertain. Where that absorption is strong, the index is uncertain too, even at long wavelengths. In a magnet one shift for all transitions is crude, and those within an ion's own shell, which colour many such crystals, are missing. Its magnetic order, with its orbitals, has less symmetry than the given structure, and so adds to any difference between polarisations. Domains, or warmth, would average that part out. If p, d or f levels of Os form a band edge, spin–orbit coupling mixes them, which can brighten a weak or forbidden transition, though not one that parity forbids.", "The order of its spins splits polarisations that the given structure makes alike, so the spread of the onsets is unsure, and the birefringence may owe something to that order.", "The remaining notes are on the crystal's structure and ground state.", "Without a U, the gap in r²SCAN of a compound with moments on an open d shell can be several times too narrow."]}, "run_times": {"this_property": ["HSE06 single point with band energies (20 atoms, 18 k-points, bands at 5 k-points, spin-polarised): 30 s on 32 vCPUs (Intel Xeon).", "r²SCAN single point with independent-particle optics, 2 runs (20 atoms, 150 k-points, spin-polarised): 37 s (1 k-point for the optics, 67 empty bands) and 18 min (104 empty bands, k·p interpolation between the k-points) on 16 vCPUs (Intel Xeon).", "Together these used 5.2 vCPU-hours."]}}